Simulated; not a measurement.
{"formula": "YNi2Rh3", "space_group": "P6/mmm", "property": "electric field gradients and quadrupole couplings", "method": {"name": "r²SCAN", "program": "our DFT code", "known_error": "In our tests on 74 crystals, 83 quadrupole couplings of various elements lay typically 10% from the measured ones, and within 25% four times in five, though small ones can be far off."}, "notes": ["The gradients are for atoms at rest. Vzz is the tensor's principal value of largest size. A coupling is the size of eQVzz/h, for the isotope's tabulated quadrupole moment Q (Stone, IAEA, INDC(NDS)-0833, 2021).", "The gradient at Ni is less sure than the known error says. In our repeats of gradients over 0.3 × 10²¹ V/m² that passed our other checks, our DFT code's and VASP's sizes differed by over a quarter at 17 of 48 sites of Ni and 12 of 44 of Ir, against 4% of all others."], "caution": "Some of these results are doubtful; see the notes after them.", "structure": {"cell": {"a": 5.155, "c": 3.994}, "sites": [["Y", "1a", 0, 0, 0], ["Ni", "2c", "1/3", "2/3", 0], ["Rh", "3g", 0.5, 0, 0.5]], "relaxed_in": "r²SCAN", "starting_structure": "a calculated one from the Alexandria database"}, "values": {"sites": {"Y": {"Vzz_1e21_V_per_m2": 4.53, "asymmetry": 0.0}, "Ni": {"Vzz_1e21_V_per_m2": 1.84, "asymmetry": 0.0, "Vzz_axis": "along c", "isotope": "61Ni", "quadrupole_coupling_size_MHz": 7.22, "highest_NQR_line_MHz": 3.61}, "Rh": {"Vzz_1e21_V_per_m2": 1.58, "asymmetry": 0.67}}}, "ground_state": {"method": "r²SCAN", "program": "our DFT code", "energy_above_hull_meV_per_atom": 38, "magnetic_order": "none"}, "notes_on_the_results": {"notes": ["By Löwdin's projections, Ni's d orbitals hold 8.80 electrons, and dxy + dx²−y² − (dxz + dyz)/2 − dz² is +0.22, with z along the axis of Vzz. These counts move charge from anions to cations, so they compare only between sites with like neighbours, and to about 0.03 electron. A positive imbalance makes Vzz more positive, but uneven p orbitals, which aren't counted, often outweigh it.", "At Y and Rh, a coarser mesh of k-points may change the gradient by up to a quarter, or by 0.04 × 10²¹ V/m² where it is small."]}, "run_times": {"this_property": ["Our DFT code, r²SCAN single point with electric field gradients, 2 runs (6 atoms): 30 s (2,352 k-points) and 35 s (5,376 k-points) on 4 vCPUs (AMD EPYC).", "Our DFT code, r²SCAN single point (6 atoms, 1,300 k-points): 20 s on 4 vCPUs (AMD EPYC).", "Together these used 5.7 vCPU-minutes."]}}